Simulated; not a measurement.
{"molecule": "PdOF", "what": "How fluorooxopalladium ionises, takes up an electron and breaks into ions, in the gas", "formula": "FOPd", "about": "Each species is calculated as one molecule in vacuum, in its lowest form found. Molecules are chosen to fill series, and some have never been made.", "series": ["The ions of MOF, in the gas", "The ions of Pd(O)X, in the gas", "Ions by the loss of O from MOF, in the gas", "Ions by the loss of O from Pd(O)X, in the gas", "Ions by the loss of F from MOF, in the gas", "Ions by the loss of X from Pd(O)X, in the gas"], "method": {"program": "PySCF 2.15.1, with density fitting. Our own code converges most of its orbitals, by direct minimisation, moves the atoms, and does some of its sums in a faster order.", "structures": "Relaxed in ωB97X-D3(BJ) and def2-TZVP (def2-SVP on C and H past 12 atoms), with core potentials beyond Kr, and with diffuse s and p functions for an anion. Differences of its forces gave the harmonic vibrations. Hirshfeld's charges and spins rest on spherical, spin-restricted Hartree–Fock atoms in their ground configurations, with fractional fillings.", "search": "A neutral's shapes, conformers and spins were searched with the learned potential OrbMol-v2, and then with DFT. Each ion was relaxed in its likely spins, first in def2-SVP, from the neutral's structure, from forms that the potential proposed and, with up to 8 atoms, from stretched and bent ones. It's the lowest form that any start reached, even if its bonds changed. Other isomers weren't searched for, and may lie lower.", "energies": "Differences of single points on those structures, with all electrons and scalar relativity (X2C), in x2c-TZVPPall with diffuse s, p and d functions (on H, x2c-TZVPall with a diffuse s). Each electronic state is the lowest found in ωB97X-D3(BJ), and the other methods start from it. Open shells are unrestricted, and so is a singlet where that was found to lower it. The main method is ωB97M-V, whose VV10 term is added after convergence, and B2GP-PLYP is a double hybrid. Each species has the spin that is lowest in ωB97M-V, unless all three other functionals put another lower. PBE0, and r²SCAN more so, tend to spread a hole or an extra electron too widely, which makes such ions too stable. An anion counts only if it holds its electron, in ωB97M-V and at its own structure, since the energy of one that doesn't depends on the basis.", "CCSD(T)": "On BHandHLYP's determinant of the same state, in x2c-QZVPPall with diffuse s to f functions (on H, x2c-TZVPPall with diffuse s and p). The empty orbitals are cut to the natural ones with fillings over about 10⁻⁴, and MP2 adds the rest. The valence is correlated, with the outer core of groups 1 to 12 and the filled d shell of groups 13 and 14. It isn't extrapolated to a complete basis.", "shared_terms": "Every method's value includes the same spin–orbit shift, from two-component X2C with Boettger's screening, in a split-valence basis, with 30% exact and 70% non-collinear Slater exchange, whose spin part is scaled where a transition metal's spin would otherwise change. In tests that scaling itself lowered a state by up to 0.14 eV (2% of an ionisation energy), and which states had it isn't recorded. The shift can also miss much of a degenerate level's lowering, which matters most in small radicals of heavy metals. Adiabatic values and thresholds are for 0 K, with the same unscaled zero-point energies. Vertical ones have none. An affinity is positive where the anion lies below the neutral.", "neutrals_whose_search_was_refined_in_PBE0-D3(BJ)_in_dft": ["PdF"]}, "checks_against_measurements": ["On 24 measured vertical ionisation energies of transition metals' compounds (d⁰ and d¹⁰ halides and oxides, metallocenes and two carbonyls), ωB97M-V is off by a mean of 0.22 eV (2.3%), which passes the limit of 5% that was set beforehand, as do its trends. It had no case like this one, so this counts as unchecked.", "On 23 measured adiabatic ionisation energies of transition metals' compounds (small oxides, carbonyls, Cp compounds and three monofluorides), ωB97M-V is off by a mean of 0.22 eV (2.9%), which passes the limit of 5% that was set beforehand, as do its trends. It had no case like this one, so this counts as unchecked.", "On 36 measured adiabatic electron affinities of transition metals' compounds (mostly oxides and carbonyls, with only two halides), ωB97M-V is off by a mean of 0.20 eV (9.8%), which passes the limit of 12% that was set beforehand, as do its trends. It had no case like this one, so this counts as unchecked.", "On 14 measured vertical detachment energies (two thirds of them of metal halides' closed-shell anions), ωB97M-V is off by a mean of 0.13 eV (2.7%), but that is too few to judge. It gave no value for 1 more. Its mean signed error is -2.0%, and its largest is 0.22 eV. Its differences between related molecules are 17% off, and 5 of the 5 that are clearly not zero have the right sign. The other methods' mean errors are PBE0-D3(BJ) 11.1% on 14, r²SCAN-D4 15.0% on 14, B2GP-PLYP-D3(BJ) 5.4% on 14, CCSD(T) 1.2% on 14.", "On 16 measured thresholds of dissociative ionisation (of halomethanes, three hydrides and three carbonyls), ωB97M-V is off by a mean of 0.25 eV (2.1%), which passes the limit of 3% that was set beforehand, as do its trends. It had no case like this one, so this counts as unchecked.", "Vertical affinities and the other thresholds have no check of their own."], "check_of_the_search": "120 of these molecules, of up to 25 atoms, were drawn at random and calculated again from other starts, with twice the search. Of 63 main-group ones, 59 kept their ionisation energies and adiabatic affinity within 0.05 eV (about 0.5% of an ionisation energy), and in 1 a value changed by over 0.2 eV or only one search found the ion. Of 57 with a transition metal, 54 kept their ionisation energies and adiabatic affinity within 0.05 eV (about 0.5% of an ionisation energy), and in none a value changed by over 0.2 eV or only one search found the ion.", "check_in_a_second_code": "Psi4 1.11 repeated ωB97M-V's single points for 56 small molecules drawn at random, from its own first guess and with no search for the electronic state. Of 99 adiabatic ionisation energies and affinities, 88 agree within 0.02 eV (about 0.2% of an ionisation energy, or 1% of an affinity), and 9 differ by over 0.1 eV. In 8 of those Psi4's total energies are the higher, as they would be if it stopped in a higher state. The median difference is 0.3 meV. ", "doubts": ["Some of these results are doubtful; see the notes after them."], "ionisation": {"vertical_ionisation_energy": {"eV": {"ωB97M-V": 11.16, "PBE0-D3(BJ)": 11.12, "r²SCAN-D4": 10.94, "B2GP-PLYP-D3(BJ)": 11.51, "CCSD(T)": 11.2}, "agreement": "They agree on its sign, and span 0.57 eV (5% of ωB97M-V's).", "of_which_eV": {"spin–orbit": -0.01}}, "adiabatic_ionisation_energy": {"eV": {"ωB97M-V": 11.05, "PBE0-D3(BJ)": 11.01, "r²SCAN-D4": 10.88, "B2GP-PLYP-D3(BJ)": 11.4, "CCSD(T)": 11.11}, "agreement": "They agree on its sign, and span 0.52 eV (5% of ωB97M-V's).", "of_which_eV": {"zero-point": 0.0, "spin–orbit": -0.02}}, "the_ion's_relaxation_from_the_neutral's_structure_in_ωB97M-V_eV": -0.11, "the_orbital_that_is_emptied_in_ωB97M-V": {"percent_on": {"Pd 4d": 48, "F 2p": 19, "O 2p": 12, "Pd 5s": 8, "beyond the free atoms' filled and partly filled shells": 13}, "rms_radius_Å": 1.4, "without_that_electron_it_is_a": "triplet"}}, "attachment": {"vertical_electron_affinity": {"eV": {"ωB97M-V": 2.9, "PBE0-D3(BJ)": 2.84, "r²SCAN-D4": 2.86, "B2GP-PLYP-D3(BJ)": 3.26, "CCSD(T)": 3.06}, "agreement": "They agree on its sign, and span 0.42 eV (14% of ωB97M-V's).", "of_which_eV": {"spin–orbit": 0.01}}, "adiabatic_electron_affinity": {"eV": {"ωB97M-V": 2.98, "PBE0-D3(BJ)": 2.9, "r²SCAN-D4": 2.92, "B2GP-PLYP-D3(BJ)": 3.33, "CCSD(T)": 3.13}, "agreement": "They agree on its sign, and span 0.43 eV (14% of ωB97M-V's).", "of_which_eV": {"zero-point": 0.01, "spin–orbit": 0.01}}, "anion's_vertical_detachment_energy": {"eV": {"ωB97M-V": 3.06, "PBE0-D3(BJ)": 3.0, "r²SCAN-D4": 3.01, "B2GP-PLYP-D3(BJ)": 3.48, "CCSD(T)": 3.22}, "agreement": "They agree on its sign, and span 0.48 eV (16% of ωB97M-V's).", "of_which_eV": {"spin–orbit": 0.01}}, "the_ion's_relaxation_from_the_neutral's_structure_in_ωB97M-V_eV": -0.07, "the_extra_electron's_orbital_in_the_relaxed_anion_in_ωB97M-V": {"percent_on": {"Pd 4d": 48, "O 2p": 18, "Pd 5s": 15, "beyond the free atoms' filled and partly filled shells": 16}, "rms_radius_Å": 1.5, "without_that_electron_it_is_a": "quartet"}}, "breaking": {"a_threshold_is": "The least energy that an electron has to bring, for two parts at rest in their lowest forms. An ion can appear later than that, since no barrier or rate of breaking is calculated, and attachment happens only at the molecule's resonances, which aren't calculated either. A negative threshold means that the step gives out energy. To break a bond into neutrals or an ion pair, an electron usually has to excite the molecule first, which can take several eV more than the energy given. Only the breaks that are listed were calculated, and another, such as one within a ligand or the loss of H2 or HX, may need less.", "breaks": [{"parts": [{"species": "PdF", "name": "palladium monofluoride", "spins": {"PdF": "doublet"}, "notes": ["Its ions weren't calculated here."]}, {"species": "O", "name": "oxygen atom", "spins": {"O": "triplet", "O⁺": "quartet", "O⁻": "doublet"}, "in_ωB97M-V_eV": {"adiabatic ionisation energy": 13.79, "adiabatic electron affinity": 1.47}}], "thresholds": [{"bond dissociation energy at 0 K": "PdOF → PdF + O", "eV": {"ωB97M-V": 2.51, "PBE0-D3(BJ)": 2.85, "r²SCAN-D4": 3.55, "B2GP-PLYP-D3(BJ)": 2.72, "CCSD(T)": 2.89}, "agreement": "They agree on its sign, and span 1.04 eV (41% of ωB97M-V's).", "of_which_eV": {"zero-point": -0.07, "spin–orbit": -0.03}}, {"dissociative ionisation": "e⁻ + PdOF → PdF + O⁺ + 2 e⁻", "eV": {"ωB97M-V": 16.3, "PBE0-D3(BJ)": 16.68, "r²SCAN-D4": 17.24, "B2GP-PLYP-D3(BJ)": 16.37, "CCSD(T)": 16.39}, "agreement": "They agree on its sign, and span 0.94 eV (6% of ωB97M-V's).", "of_which_eV": {"zero-point": -0.07, "spin–orbit": -0.03}, "dissociation_energy_of_PdOF⁺_into_these_in_ωB97M-V_eV": 5.25}, {"dissociative attachment": "e⁻ + PdOF → PdF + O⁻", "eV": {"ωB97M-V": 1.04, "PBE0-D3(BJ)": 1.49, "r²SCAN-D4": 2.06, "B2GP-PLYP-D3(BJ)": 1.35, "CCSD(T)": 1.5}, "agreement": "They agree on its sign, and span 1.02 eV (98% of ωB97M-V's).", "of_which_eV": {"zero-point": -0.07, "spin–orbit": -0.03}, "dissociation_energy_of_PdOF⁻_into_these_in_ωB97M-V_eV": 4.02}]}, {"parts": [{"species": "PdO", "name": "palladium monoxide", "spins": {"PdO": "triplet", "PdO⁺": "quartet", "PdO⁻": "doublet"}, "in_ωB97M-V_eV": {"adiabatic ionisation energy": 8.9, "adiabatic electron affinity": 1.4}}, {"species": "F", "name": "fluorine atom", "spins": {"F": "doublet", "F⁺": "triplet", "F⁻": "singlet"}, "in_ωB97M-V_eV": {"adiabatic ionisation energy": 17.43, "adiabatic electron affinity": 3.34}}], "thresholds": [{"bond dissociation energy at 0 K": "PdOF → PdO + F", "eV": {"ωB97M-V": 3.61, "PBE0-D3(BJ)": 3.76, "r²SCAN-D4": 4.24, "B2GP-PLYP-D3(BJ)": 3.87, "CCSD(T)": 3.91}, "agreement": "They agree on its sign, and span 0.63 eV (17% of ωB97M-V's).", "of_which_eV": {"zero-point": -0.07, "spin–orbit": -0.01}}, {"dissociative ionisation": "e⁻ + PdOF → PdO⁺ + F + 2 e⁻", "eV": {"ωB97M-V": 12.5, "PBE0-D3(BJ)": 12.61, "r²SCAN-D4": 12.99, "B2GP-PLYP-D3(BJ)": 12.87, "CCSD(T)": 12.71}, "agreement": "They agree on its sign, and span 0.49 eV (4% of ωB97M-V's).", "of_which_eV": {"zero-point": -0.06, "spin–orbit": 0.0}, "dissociation_energy_of_PdOF⁺_into_these_in_ωB97M-V_eV": 1.46}, {"dissociative ionisation": "e⁻ + PdOF → PdO + F⁺ + 2 e⁻", "eV": {"ωB97M-V": 21.04, "PBE0-D3(BJ)": 21.19, "r²SCAN-D4": 21.76, "B2GP-PLYP-D3(BJ)": 21.24, "CCSD(T)": 21.24}, "agreement": "They agree on its sign, and span 0.72 eV (3% of ωB97M-V's).", "of_which_eV": {"zero-point": -0.07, "spin–orbit": -0.01}, "dissociation_energy_of_PdOF⁺_into_these_in_ωB97M-V_eV": 9.99}, {"dissociative attachment": "e⁻ + PdOF → PdO⁻ + F", "eV": {"ωB97M-V": 2.2, "PBE0-D3(BJ)": 2.22, "r²SCAN-D4": 2.42, "B2GP-PLYP-D3(BJ)": 2.54, "CCSD(T)": 2.08}, "agreement": "They agree on its sign, and span 0.46 eV (21% of ωB97M-V's).", "of_which_eV": {"zero-point": -0.07, "spin–orbit": -0.02}, "dissociation_energy_of_PdOF⁻_into_these_in_ωB97M-V_eV": 5.19}, {"dissociative attachment": "e⁻ + PdOF → PdO + F⁻", "eV": {"ωB97M-V": 0.27, "PBE0-D3(BJ)": 0.54, "r²SCAN-D4": 0.95, "B2GP-PLYP-D3(BJ)": 0.52, "CCSD(T)": 0.57}, "agreement": "They agree on its sign, and span 0.68 eV (252% of ωB97M-V's).", "of_which_eV": {"zero-point": -0.07, "spin–orbit": -0.01}, "dissociation_energy_of_PdOF⁻_into_these_in_ωB97M-V_eV": 3.25}, {"ion pair": "e⁻ + PdOF → PdO⁺ + F⁻ + e⁻", "eV": {"ωB97M-V": 9.17, "PBE0-D3(BJ)": 9.39, "r²SCAN-D4": 9.7, "B2GP-PLYP-D3(BJ)": 9.52, "CCSD(T)": 9.37}, "agreement": "They agree on its sign, and span 0.53 eV (6% of ωB97M-V's).", "of_which_eV": {"zero-point": -0.06, "spin–orbit": 0.01}}]}], "notes": ["Some or all of the channels that give an ion of PdF are missing here, and they may need much less than those given."]}, "structures": [{"species": "PdOF", "spin": "quartet", "⟨S²⟩_in_ωB97M-V": 3.77, "spins_relaxed": ["doublet", "quartet"], "electronic_energies_of_other_low_spins_over_this_one_eV": {"doublet": {"ωB97M-V": 0.33, "PBE0-D3(BJ)": 0.26, "r²SCAN-D4": 0.21, "B2GP-PLYP-D3(BJ)": 0.35, "note": "This is a mixture of spins (⟨S²⟩ is 1.77 in ωB97M-V), so the pure doublet's gap may differ much."}}, "starts_relaxed": {"by the learned potential": 18, "by DFT": 11}, "in_ωB97X-D3(BJ)": {"parts": [{"part": "Pd", "count": 1, "Hirshfeld_charge_e": 0.74, "Hirshfeld_spin": 1.59}, {"part": "O", "count": 1, "distances_Å": {"Pd–O": 1.747}, "Hirshfeld_charge_e": -0.27, "Hirshfeld_spin": 1.28}, {"part": "F", "count": 1, "distances_Å": {"Pd–F": 1.894}, "Hirshfeld_charge_e": -0.46, "Hirshfeld_spin": 0.13}], "angles_degrees": {"F–Pd–O": [180]}, "zero_point_energy_eV": 0.105, "harmonic_wavenumbers_cm⁻¹": "156 159 601 770", "atoms_Å": "Pd 0.000 0.000 0.000; O -1.068 -1.305 -0.457; F 1.158 1.414 0.498"}}, {"species": "PdOF⁺", "spin": "triplet", "⟨S²⟩_in_ωB97M-V": 2.04, "spins_relaxed": ["singlet", "triplet", "quintet", "septet"], "electronic_energies_of_other_low_spins_over_this_one_eV": {"singlet": {"ωB97M-V": 0.55, "PBE0-D3(BJ)": 0.41, "r²SCAN-D4": 0.37, "B2GP-PLYP-D3(BJ)": 0.45, "note": "This is a mixture of spins (⟨S²⟩ is 1.01 in ωB97M-V), so the pure singlet's gap may differ much. It's probably about twice as large."}}, "starts_relaxed": {"by the learned potential": 72, "by DFT": 22}, "in_ωB97X-D3(BJ)": {"parts": [{"part": "Pd", "count": 1, "Hirshfeld_charge_e": 1.22, "Hirshfeld_spin": 0.49}, {"part": "O", "count": 1, "distances_Å": {"Pd–O": 1.768}, "Hirshfeld_charge_e": 0.04, "Hirshfeld_spin": 1.5}, {"part": "F", "count": 1, "distances_Å": {"Pd–F": 1.804}, "Hirshfeld_charge_e": -0.26, "Hirshfeld_spin": 0.01}], "angles_degrees": {"F–Pd–O": [180]}, "zero_point_energy_eV": 0.103, "harmonic_wavenumbers_cm⁻¹": "204 206 535 719", "atoms_Å": "Pd 0.000 0.000 0.000; O -1.076 -1.318 -0.481; F 1.097 1.344 0.491"}}, {"species": "PdOF⁻", "spin": "triplet", "⟨S²⟩_in_ωB97M-V": 2.02, "spins_relaxed": ["singlet", "triplet"], "electronic_energies_of_other_low_spins_over_this_one_eV": {"singlet": {"ωB97M-V": 0.38, "PBE0-D3(BJ)": 0.34, "r²SCAN-D4": 0.34, "B2GP-PLYP-D3(BJ)": 0.31, "note": "This is a mixture of spins (⟨S²⟩ is 1.01 in ωB97M-V), so the pure singlet's gap may differ much. It's probably about twice as large."}}, "starts_relaxed": {"by the learned potential": 40, "by DFT": 14}, "in_ωB97X-D3(BJ)": {"parts": [{"part": "Pd", "count": 1, "Hirshfeld_charge_e": 0.17, "Hirshfeld_spin": 0.99}, {"part": "O", "count": 1, "distances_Å": {"Pd–O": 1.782}, "Hirshfeld_charge_e": -0.58, "Hirshfeld_spin": 0.94}, {"part": "F", "count": 1, "distances_Å": {"Pd–F": 1.978}, "Hirshfeld_charge_e": -0.59, "Hirshfeld_spin": 0.07}], "angles_degrees": {"F–Pd–O": [180]}, "zero_point_energy_eV": 0.097, "harmonic_wavenumbers_cm⁻¹": "149 151 474 791", "atoms_Å": "Pd 0.000 0.000 0.000; O 0.282 1.392 -1.077; F -0.315 -1.542 1.198"}}], "notes_on_the_results": {"doubts": ["ωB97M-V is 0.46 eV from CCSD(T) for e⁻ + PdOF → PdF + O⁻ (and over 0.35 eV for 1 more threshold), so the main value is unsure.", "In the reference determinant of B2GP-PLYP-D3(BJ), PdO⁻ is a mixture of spins (⟨S²⟩ is 1.48, against 0.75 for a pure doublet), which makes B2GP-PLYP-D3(BJ) less sure."]}, "run_times": ["search over shapes, conformers and spins, with the learned potential OrbMol-v2, 2 runs (2 to 3 atoms): 12 to 18 s each on 4 vCPUs (AMD EPYC).", "ωB97X-D3(BJ) relaxations of a neutral species, with its vibrations, and its single points in four functionals and with spin–orbit coupling, and its ions at that structure, its Hartree–Fock orbitals and its dipole in small fields, in PySCF, 4 runs (1 to 3 atoms): 14 to 454 s each on 4 vCPUs (AMD EPYC).", "CCSD(T) in a quadruple-zeta basis, in PySCF, 10 runs (2 to 3 atoms): 53 to 316 s each on 8 vCPUs (AMD EPYC).", "search over the ions' shapes, conformers and spins, with the learned potential OrbMol-v2 (3 atoms): 31 s on 4 vCPUs (AMD EPYC).", "ωB97X-D3(BJ) relaxations of a cation, with its vibrations, and its single points in four functionals and with spin–orbit coupling, in PySCF, 4 runs (1 to 3 atoms): 7 to 435 s each on 4 vCPUs (AMD EPYC).", "ωB97X-D3(BJ) relaxations of an anion, with its vibrations, and its single points in four functionals and with spin–orbit coupling, in PySCF, 4 runs (1 to 3 atoms): 10 to 304 s each on 4 vCPUs (AMD EPYC).", "ωB97X-D3(BJ) relaxations of a neutral species, with its vibrations, and its single points in four functionals and with spin–orbit coupling, in PySCF (2 atoms): 66 s on 4 vCPUs (AMD EPYC).", "CCSD(T) in a quadruple-zeta basis, in PySCF, 6 runs (1 atoms): 5 to 10 s each on 4 vCPUs (AMD EPYC)."]}